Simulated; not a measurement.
{"formula": "Pd5PtCu2", "space_group": "Pbam", "property": "Bader charges", "method": {"name": "r²SCAN, with Bader's analysis of the density", "program": "our DFT code", "known_error": "In our tests on over 100 crystals, our DFT code's and VASP's mean charges of an element differed by 0.01 e in the median, and by about 0.3 e at most, in perchlorates, where our DFT code's match a calculation with all the electrons."}, "notes": ["A Bader charge is not an oxidation state: in a salt it's usually smaller, and in an alloy it also counts how the atoms share the space.", "Our own script averages the atoms' charges, and gives any maximum of the density on a bond between two like atoms of a non-metal or metalloid to those atoms.", "Electrons between the atoms, as in an electride, count as an atom's unless the density has a maximum there.", "The values leave out spin–orbit coupling."], "values": {"mean_charges_e": {"Pd": -0.07, "Pt": -0.33, "Cu": 0.35}, "mean_basin_volumes_Å3": {"Pd": 14.9, "Pt": 17.0, "Cu": 10.9}}, "structure": {"cell": {"a": 5.429, "b": 10.849, "c": 3.848}, "sites": [["Pd", "2a", 0, 0, 0], ["Pd", "4g", 0.0048, 0.2503, 0], ["Pd", "4h", 0.2471, 0.6247, 0.5], ["Pt", "2c", 0, 0.5, 0], ["Cu", "4h", 0.2482, 0.8753, 0.5]], "relaxed_in": "r²SCAN", "starting_structure": "a calculated one from the Alexandria database"}, "ground_state": {"method": "r²SCAN", "program": "our DFT code", "energy_above_hull_meV_per_atom": 2, "magnetic_order": "none"}, "run_times": {"this_property": ["Our DFT code, r²SCAN single point with Bader charges (16 atoms, 420 k-points): 19 s on 16 vCPUs (AMD EPYC)."]}}